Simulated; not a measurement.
{"formula": "V3As2O9", "space_group": "P4bm", "property": "Bader charges", "method": {"name": "r²SCAN+U+rVV10 (U = 1 eV on V), with Bader's analysis of the density", "program": "our DFT code", "known_error": "In our tests on over 100 crystals, our DFT code's and VASP's mean charges of an element differed by 0.01 e in the median, and by about 0.3 e at most, in perchlorates, where our DFT code's match a calculation with all the electrons."}, "notes": ["Sites are numbered by element in the order of the structure's list, and are given only where an element's atoms differ by 0.05 e or more.", "A Bader charge is not an oxidation state: in a salt it's usually smaller, and in an alloy it also counts how the atoms share the space.", "Our own script averages the atoms' charges, and gives any maximum of the density on a bond between two like atoms of a non-metal or metalloid to those atoms.", "The remaining notes are on the crystal's structure and ground state.", "r²SCAN+U+rVV10 can choose the wrong magnetic order, or give one to a crystal that really has none.", "A U can give moments to a compound with one d electron that really has none, as it does the metal SrVO₃, and VO₂, whose ions really pair."], "caution": "The crystal's structure or ground state is in some doubt; see the notes after the results.", "structure": {"cell": {"a": 9.048, "c": 4.178}, "sites": [["V", "2a", 0, 0, 0], ["V", "4c", 0.1136, 0.6136, 0.061], ["As", "4c", 0.298, 0.798, 0.6941], ["O", "2a", 0, 0, 0.3847], ["O", "4c", 0.1182, 0.6182, 0.4488], ["O", "4c", 0.4031, 0.9031, 0.9775], ["O", "8d", 0.1245, 0.8207, 0.9101]], "relaxed_in": "r²SCAN+U+rVV10 (U = 1 eV on V)", "starting_structure": "a calculated one from the Materials Project"}, "values": {"mean_charges_e": {"V": 2.14, "As": 1.86, "O": -1.13}, "charges_of_unlike_sites_e": {"O1": -0.89, "O2": -0.95, "O3": -1.23, "O4": -1.23}, "mean_basin_volumes_Å3": {"V": 7.5, "As": 15.0, "O": 13.2}}, "ground_state": {"method": "r²SCAN+U+rVV10", "program": "our DFT code", "energy_above_hull_meV_per_atom": 28, "magnetic_order": "antiferromagnetic", "kind_of_order_is_decided_in_this_method": false}, "notes_on_the_results": {"notes": ["The remaining notes are on the crystal's structure and ground state.", "The crystal lies 28 meV per atom above another structure of this formula, one from the Materials Project in space group Cm.", "The magnetic order is undecided, since the lowest states are too close to rank with confidence."]}, "run_times": {"this_property": ["Our DFT code, r²SCAN+U+rVV10 single point with Bader charges (56 atoms, 56 k-points, spin-polarised): 3.8 min on 16 vCPUs (AMD EPYC)."]}}